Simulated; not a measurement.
{"step": "Ru(cymene)(tmm)* → Ru(tmm)* + cymene*", "covered_by": "O*, 8 in the cell, or 5.0 a nm²", "abbreviations": {"tmm": "trimethylenemethane, C4H6", "cymene": "p-cymene, C10H14"}, "face": "Ru(0001)", "about": "Part of a network of reactions for the thermal atomic layer deposition of Ru on itself. The slab was cut from the crystal at rev-vdW-DF2's lattice (a = 2.711, c = 4.276 Å), and is 6.4 Å thick, with its lowest 50% of atoms held. In rev-vdW-DF2's tests of this slab with Cl, CO and an adatom, a finer k-mesh than the energies' moved an energy of adsorption by up to 0.01 eV (0.5%), a wider cell (where the site was the same) by 0.01 eV (0.6%), and more held layers by 0.07 eV (3.3%), where the percentages are of those energies' mean size.", "method": "Plane-wave PAW DFT in our DFT code. rev-vdW-DF2 made the structures and vibrations, from starts that learned potentials proposed, and r²SCAN+rVV10, optB88-vdW and RPBE are single points on those structures. optB88-vdW is close kin to rev-vdW-DF2, so their agreement shows little. RPBE has no dispersion, so it binds large fragments too weakly, to the slab and to each other. A star marks what is adsorbed. Energies are electronic, with no zero-point energy unless they say so. PET-MAD ran with D3 dispersion. The slab is Ru100, with its lowest 50 atoms held, in a cell of 1.59 nm² by 27.5 Å, with a dipole correction. Its k-mesh is 2×2 shifted for structures and 3×3 shifted for energies, which are extrapolated from a Gaussian smearing of 0.2 eV. Each energy had a search for lower electronic states. rev-vdW-DF2's also tested for a magnet, and the other methods have spin only where it found one. In a bond or a structure the slab's atoms are marked (s) and the layer's (l), and z is from the slab's highest atom under the layer alone. Atoms count as bonded within 1.22 times the sum of their covalent radii plus 0.1 Å, and hollows of different stacking aren't told apart. Wavenumbers are with the slab held still, so by the reduced mass the stretch of a bond to one of its atoms is too low, by up to about half where that atom is much the lighter. The layer is held still too, so the stretch of a heavy atom's bond to one of its light atoms can be several times too low. The layer's copies are spectators, and whatever the equation names is added to them. Every structure has that same count, which stay whole on the slab but are arranged anew, and its energy is taken against the layer alone, as its own search arranged it, which needn't be the lowest way. What is added can squeeze the spectators into the rest of a small cell, which can cost more than on a wide face at this coverage. Only a metal atom that is added, bare or in a complex, may bond to spectators, and not if one of its ligands is their like. Any other bond to one counts as another species, and so as another step. Whether such a layer would form, or last at a process's temperature, isn't tested here. Each reactant and product is at its lowest found, in a cell of its own with the whole layer. But Ru(cymene)(tmm)* was sought by landing the free molecule, so a lower form may lie behind a barrier. A path may pass through such a form, and the values still count from the given one.", "the_layer_alone_in_rev-vdW-DF2": {"copies_by_their_bonds": {"O to 3 Ru": 8}}, "search": "The learned potential PET-MAD began 32 scans, tried tops in 48 further arrangements of the spectators, and refined the lowest. DFT tried 3 of its lowest paths, and a lower one may exist. Moves between sites, of the spectators too, are taken to be faster than the step.", "known_errors": ["Against 15 barriers of small molecules on Ru, Rh, Ir and NiAl, derived from measurements (three are those of functionals that match molecular beams, one of them RPBE), the mean absolute error was 0.41 eV (46% of the mean size) in rev-vdW-DF2, 0.50 (55%) in r²SCAN+rVV10, 0.35 (39%) in optB88-vdW and 0.16 (18%) in RPBE. On average rev-vdW-DF2 put the 7 from the gas 0.56 eV (77%) too low, the 5 splittings on the surface 0.29 eV (31%) too low and the 3 recombinations 0.28 eV (22%) too high. In rev-vdW-DF2, 29 differences between them of over 0.2 eV (0.87 on average) were 58% off, and 86% had the right sign. So rev-vdW-DF2 missed our pass mark (0.2 eV and 25%, with differences under 50% off and 85% right in sign). RPBE met it. Trends between faces are barely tested. No measured case had a halogen, a precursor or a large ligand, or was on Mo or a silicide.", "In all 26 whole reactions that were checked against tabulated enthalpies (of metal halides, carbonyls and RuO₄), all four methods put the way from the gaseous precursor to the film too far uphill, by a mean 1.6 to 1.9 eV a molecule (47% to 57% of the mean size). Their spread doesn't show this error, and how it's shared among the steps is unknown.", "That check is of clean faces. Among spectators only two values were checked, water's binding among O on Ru and CO's barrier to burning among O on Rh (with 0.44 of a layer, against the measured 0.5), and the mean absolute error was 0.18 eV (20% of the mean size) in rev-vdW-DF2, 0.33 (37%) in r²SCAN+rVV10, 0.18 (21%) in optB88-vdW and 0.27 (30%) in RPBE. These are too few for a pass.", "A lower arrangement may exist. A fragment that is no step's reactant has seldom had such a start.", "Of 161 random states and tops on covered faces, a search twice as long from another seed found one lower by over 0.1 eV for 29 (18%), by 1.12 eV at most, and only a higher one for 25. It found one for 1 of the 2 that had none.", "In 14 random cases with no spin in the narrower cells, VASP's r²SCAN+rVV10 gave the saddles' heights over their two ends within 0.008 eV of this program's on average (1.0% of their mean size), and 0.04 eV at worst."], "outcome": "On the lowest proposed path DFT couldn't converge this step's saddle, so the barrier is only an estimate, which may be too high or too low. The top is no stationary point: DFT relaxed it with its reacting coordinates held where PET-MAD's path was highest, and with springs on any other bond within the adsorbate that was about to part. Its distances from the slab were held too, as a first relaxation slid away from that point or was otherwise unsound. ", "top_above_the_reactants_eV": {"clean": {"rev-vdW-DF2": 0.88, "r²SCAN+rVV10": 0.87, "optB88-vdW": 0.88, "RPBE": 0.69}}, "top_above_the_free_molecule_eV": {"clean": {"rev-vdW-DF2": -0.92, "r²SCAN+rVV10": -1.41, "optB88-vdW": -0.85, "RPBE": 1.73}}, "in_rev-vdW-DF2": {"apart": {"Ru(cymene)(tmm)*": "Ru to 2 Ru; C to 2 Ru; H to 1 Ru"}, "at_the_top": {"bonds_to_the_slab_Å": {"C16–Ru(s)": [2.15], "C17–Ru(s)": [2.31], "C19–Ru(s)": [2.29], "C32–Ru(s)": [2.25], "C34–Ru(s)": [2.29]}, "own_bonds_Å": {"Ru1–C2": 2.17, "Ru1–C5": 2.02, "C2–C5": 1.44, "Ru1–C6": 2.11, "C5–C6": 1.45, "Ru1–C9": 2.09, "C5–C9": 1.47, "C12–C16": 1.51, "C16–C17": 1.47, "C17–C19": 1.45, "C19–C21": 1.43, "C21–C22": 1.51, "C22–C24": 1.54, "C22–C28": 1.53, "Ru1–C32": 2.26, "C21–C32": 1.44, "Ru1–C34": 2.33, "C16–C34": 1.47, "C32–C34": 1.47, "Ru1–H35": 2.02}, "bader_charge_e": -0.05, "bader_charges_e": {"Ru1": 0.52, "C2": -0.13, "C5": -0.07, "C6": -0.12, "C9": -0.1, "C12": 0.03, "C16": -0.07, "C17": -0.14, "C19": -0.11, "C21": -0.03, "C22": 0.04, "C24": 0.02, "C28": 0.02, "C32": -0.24, "C34": -0.23}, "work_function_eV": {"the_layer_alone": 5.69, "with_it": 4.61}, "wavenumbers_cm-1": "19 39 58 65 71 72 80 88 92 106 133 174 191 205 245 265 272 288 315 331 342 368 376 403 409 427 447 455 471 474 538 555 626 662 715 739 743 749 754 815 824 839 863 878 880 892 913 918 926 928 949 955 972 993 998 1004 1023 1033 1066 1089 1109 1125 1169 1198 1215 1255 1272 1284 1285 1317 1347 1354 1358 1370 1373 1406 1410 1415 1418 1419 1433 1440 1442 1448 1462 2462 2609 2783 2880 2894 2930 2938 2944 2995 3004 3007 3007 3010 3018 3024 3025 3093 3095 3099 3109", "to_the_nearest_spectators_Å": ["H33–O(l) 2.42", "H20–O(l) 2.50", "H35–O(l) 2.53"]}}, "notes": ["On the clean face, the saddle's mode hardly changes the reacting Ru–C distance, so it's mainly another motion, such as a turn, a slide or an approach to the slab.", "In RPBE the reactant lies above the free molecule at this structure, so barriers and rates from that state mean little there."], "doubts": ["The barrier to getting through the layer from the gas has no estimate here, and may be what limits this step."], "run_times": ["a search for a fragment's layers with the learned potential PET-MAD (137 atoms): 3,325 s on 16 vCPUs (AMD EPYC).", "anneals by molecular dynamics, and relaxations with a learned potential, and not DFT (108 atoms): 91 s on one shared H100.", "relaxations with a learned potential, and not DFT (108 atoms): 1 s on one shared H100.", "rev-vdW-DF2 relaxation of a slab in our DFT code, 4 runs (108 atoms): 76 to 169 s each on 16 vCPUs (AMD EPYC).", "rev-vdW-DF2 single point on a slab in our DFT code, with a search for lower electronic states, 3 runs (108 atoms): 48 to 780 s each on 16 vCPUs (AMD EPYC).", "a search for a fragment's poses with the learned potential PET-MAD (135 atoms): 1,266 s on 16 vCPUs (AMD EPYC).", "a search for a step's saddles with the learned potential PET-MAD, 2 runs (135 to 143 atoms): 4,317 to 8,008 s each on 16 vCPUs (AMD EPYC).", "a search for a fragment's poses among spectators with the learned potential PET-MAD (143 atoms): 604 s on 16 vCPUs (AMD EPYC).", "rev-vdW-DF2 search for a saddle and its ends in our DFT code, with the learned potential PET-MAD choosing the steps (143 atoms): 30,290 s on 16 vCPUs (Intel Xeon).", "r²SCAN+rVV10 single point on a slab in our DFT code, with a search for lower electronic states, 2 runs (108 to 143 atoms): 284 to 1,153 s each on 16 vCPUs (AMD EPYC, Intel Xeon).", "optB88-vdW single point on a slab in our DFT code, with a search for lower electronic states, 2 runs (108 to 143 atoms): 93 to 319 s each on 16 vCPUs (AMD EPYC, Intel Xeon).", "RPBE single point on a slab in our DFT code, with a search for lower electronic states, 2 runs (108 to 143 atoms): 75 to 232 s each on 16 vCPUs (AMD EPYC, Intel Xeon).", "rev-vdW-DF2 relaxation of a held top in our DFT code, with the learned potential PET-MAD choosing the steps (143 atoms): 252 s on 16 vCPUs (Intel Xeon).", "a run of our DFT code that needed more memory (143 atoms): 2,372 s on 16 vCPUs (Intel Xeon).", "rev-vdW-DF2 single point on a slab in our DFT code, with a search for lower electronic states (143 atoms): 543 s on 32 vCPUs (AMD EPYC).", "rev-vdW-DF2 force constants of an adsorbate by finite differences in our DFT code, 6 runs (143 atoms): 1,682 to 6,522 s each on 16 vCPUs (Intel Xeon)."]}